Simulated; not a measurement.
{"property": "core-level binding energies and their shifts (XPS)", "surface": "amorphous HfO₂ with 6.7 F per nm²", "species": "H2S (hydrogen sulfide), adsorbed whole. Its S is bonded to 1 Hf of the surface.", "structure_from": "r²SCAN+rVV10 in our DFT code relaxed it, after a search with a learned potential. It's the lowest structure found in which the adsorbate stays whole, and its reactions, which may lead lower, weren't searched for. In that functional it lies at -0.89 eV from the clean slab and the free adsorbate.", "series": ["Core levels after adsorption of the hydrides of Si, P, S and Cl on amorphous HfO₂ with 6.7 F per nm², changing the element", "Core levels after adsorption of H2S on amorphous HfO₂, changing how the surface is ended"], "slab": "The slab was cut from a glass that the learned potential PET-MAD-S 1.6 quenched from the melt, and that r²SCAN+rVV10 relaxed to zero stress. Its lower part is held, and carries three split water molecules. That potential placed the water, and annealed the slab, and r²SCAN+rVV10 then chose among several forms. The top's F atoms took the places of the hydroxyls from four split water molecules. Here its cell has 55 O, 28 Hf, 8 F, 8 H and S in all, on 1.19 nm², which makes 0.84 of the added species per nm². This is one patch of 1.2 nm² of one glass, whose sites differ from each other and from other patches'. The clean face is metastable, as a rearranged form of a slab of 97 atoms lies about 0.3 eV lower in r²SCAN+rVV10.", "definition": "A binding energy is the energy that takes one electron out of that atom's core shell, with the other electrons relaxed and the nuclei held, as in the main line of an X-ray photoelectron spectrum (XPS). It counts from the clean face's vacuum level, with the substrate's own lines held where they are on the clean face, as spectra are aligned in practice. A measured spectrum counts from the sample's Fermi level, and so lies several eV lower, so it's the distances between the lines here, the substrate's included, that compare with one. A shift is this line less the other, so that a positive one is a higher binding energy. Its initial-state part is the change in the depth of the shell's Kohn–Sham level without a hole, and its final-state part is the rest, which is negative where the hole is better screened. Satellites, multiplets and vibrations are left out.", "method": "Plane-wave PAW DFT in VASP 6.6.1, in r²SCAN, HSE06 and PBEsol, all on that one structure, with a cutoff of 450 eV, real-space projectors, Gaussian smearing of 0.05 eV, the Γ point, and the Coulomb kernel cut off across the vacuum. The PAW files are O, Hf_sv_GW, F, H and S_GW. Each energy is the difference of two self-consistent total energies, with and without the hole (ΔSCF). The hole is spherical and has no spin, and the rest of the core is frozen. The runs have no spin. The electron leaves the slab. Our own classical correction turns the thin slab, with a hole in every cell, into a thick solid with one hole. It treats the hole as a charge in a layered dielectric (after Komsa and Pasquarello, Phys. Rev. Lett. 110, 095505, 2013), whose permittivity is the slab's own answer to a field in r²SCAN. With a hole the bands' fillings are held, with few or no empty bands, so VASP's warnings of too few bands and of their order are expected. The energy is minimised until a step gains under 3 meV, or for at most 16 steps (twice, if those still gain over 30), in PBEsol from the ground state's orbitals, and then in each other functional from the last one's. That aims at the state which grows out of the ground state, though where the hole pulls an empty level down, electrons can drift into it. Charges are Bader's, from critic2, and count the hole's own. They're only a rough guide to a shift, since a hole makes its atom's basin swell, and the border between two atoms of one element moves easily. So a species' gain of Bader electrons overstates what the hole draws from the slab, most of all where its atom is bonded to the surface. A bond here is a distance within about 0.4 Å of the sum of two covalent radii.", "scale": "The calculation gives only differences, so each functional is made to match one measured line of each element, which no shift depends on: S 2p3/2 at 170.2 eV in H2S gas (as given by Jolly, 1980); Hf 4f7/2 at 14.2 eV from the Fermi level in hafnium (as given by the X-Ray Data Booklet), with HSE06 made to match r²SCAN on HfCl4 gas instead; F 1s at 694.31 eV in HF gas (as given by Beach, 1985); O 1s at 539.9 eV in H2O gas (as given by Ozaki et al., 2016). ", "known_errors": "Our lab check was on OH, water and small molecules on oxides, half of them on TiO₂. r²SCAN missed 14 measured shifts between two lines of one element in one sample by 0.30 eV on average, or 11% of their mean size (HSE06 by 0.31 eV and PBEsol by 0.29 eV), and by 1.1 at most, and had the right sign in 14 of the 14 of 0.2 eV or more. It missed 4 distances between lines of unlike elements by 0.34 eV on average, or 0.16% (HSE06 by 0.26 eV and PBEsol by 0.53 eV), and by 0.5 at most. That met our own marks. It had no case like this one, with such a species on this sort of substrate, so these values' errors may be larger. A transition metal's own line in a compound is less sure: r²SCAN missed 6 measured shifts of Ti, Cr, Fe and Co between gases by 0.45 eV on average, or 18% (HSE06 by 0.30 eV). The scale of Hf is set in a metallic crystal, and carries over to other materials less well. On such scales r²SCAN's binding energies of gases were off from measurements by -0.1 to +0.1 eV for Sn, -1.2 to -0.3 eV for Ti, -1.1 to -0.3 eV for Cr, +0.3 to +0.4 eV for Fe and +0.2 to +0.9 eV for Co (at most 0.3%), and no other element was tested. A distance between such a line and another element's has that error too, and shifts between like compounds should be surer. On the molecules by which we chose the PAW files, r²SCAN's shifts differed on average from those of all-electron PySCF, whose whole core relaxes, by 0.29 eV for S (6%; 6 molecules; 0.05 eV in the final-state part alone), 0.04 eV for Hf (2%; 3 molecules; 0.25 eV in the final-state part alone), 0.03 eV for F (3%; 8 molecules; 0.01 eV in the final-state part alone) and 0.03 eV for O (2%; 8 molecules; 0.05 eV in the final-state part alone). In tests on a few insulators and semiconductors, a line moved by 0.03 eV on average and 0.16 at most with the holes twice as far apart, at the same coverage (21 holes, in PBEsol); by 0.03 eV on average and 0.10 at most with a thicker slab (9 holes, in PBEsol); by 0.01 eV on average and 0.08 at most with a finer k-mesh (15 holes, in PBEsol); by 0.03 eV on average and 0.13 at most with a cutoff of 600 eV and exact projectors (9 holes, in r²SCAN). Between our thin slabs of one compound, the distance of the substrate's own lines from each other varies by up to about 0.4 eV (0.7 in SrTiO₃). No shift of a surface species from a free molecule was checked against measurements, and such a one also has the error of the face's vacuum level. The lines are for this coverage, and include the field of the species in the other cells. In three PBEsol tests outside metals, a quarter of the coverage moved a line by 0.14 to 0.37 eV, or 14 to 27% of the species' change to the vacuum level. A line also depends on its structure: bonds 0.02 Å shorter moved one molecule's Hf 4f by 0.22 eV.", "substrate": {"about": "Its own lines are of a hole on one atom near the clean slab's middle, which is only 7 Å under its outermost atoms, moved by their initial-state shifts to the mean of that element's atoms there.", "binding_energy_eV": {"Hf 4f7/2": {"r²SCAN": 21.88, "HSE06": 21.89, "PBEsol": 21.55}, "O 1s": {"r²SCAN": 535.63, "HSE06": 535.63, "PBEsol": 535.78}}, "standard_deviation_of_those_atoms'_levels_in_r²SCAN_eV": {"Hf": 0.26, "O": 0.31}, "electronic_permittivity_in_the_slab's_middle_in_r²SCAN": 4.3, "change_of_the_vacuum_level_from_the_clean_face's_in_r²SCAN_eV": -0.46}, "lines": [{"line": "S 2p3/2", "atom": "S1", "which_is": "S in H2S, bonded to 2 H, and to Hf of the surface", "atoms_like_it_with_itself": 1, "bond_lengths_ang": {"H": [1.34, 1.35], "surface Hf": [2.8]}, "height_over_the_clean_face's_outermost_heavy_atom_ang": 0.0, "binding_energy_eV": {"r²SCAN": 170.44, "HSE06": 170.49, "PBEsol": 170.36}, "shifts": [{"from": "free H2S's S bonded to 2 H", "eV": {"r²SCAN": 0.24, "HSE06": 0.29, "PBEsol": 0.16}, "initial-state_part_in_r²SCAN_eV": 1.68, "final-state_part_in_r²SCAN_eV": -1.44}], "in_r²SCAN": {"bader_charge_without_and_with_the_hole_e": [0.06, -0.02], "species'_gain_of_bader_electrons_with_the_hole": 0.15, "correction_for_the_hole's_images_already_included_eV": 2.9}}, {"line": "Hf 4f7/2", "atom": "Hf2", "which_is": "surface Hf bonded to 3 O and 3 F, and to S of the species", "atoms_like_it_with_itself": 1, "bond_lengths_ang": {"O": [1.96, 2.01, 2.03], "F": [2.21, 2.21, 2.27], "species S": [2.8]}, "height_over_the_clean_face's_outermost_heavy_atom_ang": -2.7, "binding_energy_eV": {"r²SCAN": 22.57, "HSE06": 22.6, "PBEsol": 22.2}, "shifts": [{"from": "the substrate's own line", "eV": {"r²SCAN": 0.68, "HSE06": 0.71, "PBEsol": 0.64}, "initial-state_part_in_r²SCAN_eV": 0.55, "final-state_part_in_r²SCAN_eV": 0.13}], "in_r²SCAN": {"bader_charge_without_and_with_the_hole_e": [2.65, 2.79], "correction_for_the_hole's_images_already_included_eV": 2.45}}, {"line": "F 1s", "atom": "F3", "which_is": "surface F bonded to Hf", "atoms_like_it_with_itself": 1, "bond_lengths_ang": {"Hf": [1.96]}, "height_over_the_clean_face's_outermost_heavy_atom_ang": -1.8, "binding_energy_eV": {"r²SCAN": 690.39, "HSE06": 690.35, "PBEsol": 690.37}, "in_r²SCAN": {"bader_charge_without_and_with_the_hole_e": [-0.75, 0.01], "correction_for_the_hole's_images_already_included_eV": 2.54}}], "agreement_of_the_functionals": {"shifts_whose_sign_they_agree_on": 2, "shifts_whose_sign_they_disagree_on": 0, "their_mean_span": "0.10 eV, or 22% of the shifts' mean size"}, "clean_face's_top_atoms'_binding_energies_in_r²SCAN_eV": ["F bonded to 2 Hf, 1.6 Å deep: 691.22", "Hf bonded to 5 O and F, 3.2 Å deep: 22.53", "F bonded to Hf, 0.0 Å deep: 690.53", "Hf bonded to 6 O and F, 3.5 Å deep: 22.35", "Hf bonded to 5 F and O, 1.8 Å deep: 23.44", "Hf bonded to 3 O and 4 F, 2.7 Å deep: 22.87", "Hf bonded to 4 O and 2 F, 3.4 Å deep: 22.77"], "structure": {"about": "In Å, with z along the outward normal. The atoms with lines are numbered, and the rest of the species and the slab's nearest atoms follow.", "cell_ang": [[11.045, 0.0, 0.0], [-0.301, 10.819, 0.0], [0.0, 0.0, 24.0]], "atoms": ["S1 0.00 0.00 0.00", "Hf2 -0.66 0.16 -2.71", "F3 1.59 -1.65 -1.78", "H -1.11 0.65 0.39", "H -0.56 -1.21 0.18", "O -1.50 1.27 -4.10", "Hf 2.57 -1.32 -3.45", "O 1.16 0.35 -3.53", "O -0.82 -1.36 -4.06", "F -0.05 2.16 -2.01", "F -1.96 -1.48 -1.99", "F -2.43 1.23 -1.76", "O 2.92 -3.64 -3.74", "F -1.05 3.76 -0.05", "O -3.73 -0.30 -3.61", "Hf -3.37 1.83 -3.52", "O 1.72 -1.87 -5.12", "Hf -2.74 -2.19 -3.88", "O 4.59 -1.80 -3.29", "Hf -0.12 -1.19 -5.98"]}, "run_times": ["the ground state of a slab in VASP, in PBEsol and then r²SCAN and then HSE06, with its answer to a field (100 atoms): 1,699 s on 16 vCPUs (AMD EPYC).", "a core hole of a slab in VASP, in PBEsol and then r²SCAN and then HSE06, 3 runs (100 atoms): 901 to 988 s each on 16 vCPUs (AMD EPYC, Intel Xeon)."]}